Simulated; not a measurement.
{"formula": "La4N2S3", "space_group": "Pnnm", "property": "Raman spectrum", "method": {"name": "harmonic modes at Γ, from force constants, Born charges and Raman tensors by perturbation theory in r²SCAN, with Placzek's formula for a powder's areas at 532 nm and 300 K, off resonance", "program": "The DFT code, with our own scripts for the modes, their symmetries and their areas", "known_error": "In our tests on 40 insulators, half of 110 measured Raman lines were met within 1.4%, and nine in ten within 7%; the line of largest area was the one that is measured strongest in 8 of 10 crystals (whose spectra we took from memory), and no efficiency was set against a measured one."}, "notes": ["Strongest means of largest area. Widths aren't calculated, and a narrow line may stand taller.", "Only a few kinds of bond are examined in naming a mode's motion, so it may also stretch others.", "The remaining notes are on the crystal's structure and ground state.", "The gap in r²SCAN is typically 20 to 30% too narrow, by our tests."], "caution": "Some of these results are doubtful; see the notes after them.", "structure": {"cell": {"a": 6.719, "b": 15.664, "c": 4.087}, "sites": [["La", "4g", 0.2197, 0.4349, 0], ["La", "4g", 0.2713, 0.1555, 0], ["N", "4g", 0.1271, 0.5831, 0], ["S", "2a", 0, 0, 0], ["S", "4g", 0.2892, 0.7985, 0]], "relaxed_in": "r²SCAN", "starting_structure": "a calculated one from the Materials Project"}, "values": {"lines_allowed_by_symmetry": 24, "strongest_line_cm-1": 201, "strongest_line_percent_of_area": 19, "strongest_line_efficiency_1e-9_per_cm_per_sr": 470, "total_efficiency_1e-9_per_cm_per_sr": 2400, "lines": [{"frequency_cm-1": 64, "symmetry": "B2g", "area_percent_of_strongest": 16, "kinetic_energy_and_motion": "La 89%"}, {"frequency_cm-1": 68, "symmetry": "Ag", "area_percent_of_strongest": 6, "kinetic_energy_and_motion": "La 84%"}, {"frequency_cm-1": 80, "symmetry": "B3g", "area_percent_of_strongest": "<1", "kinetic_energy_and_motion": "La 99%"}, {"frequency_cm-1": 82, "symmetry": "B1g", "area_percent_of_strongest": 4, "kinetic_energy_and_motion": "La 99%"}, {"frequency_cm-1": 105, "symmetry": "Ag", "area_percent_of_strongest": 39, "kinetic_energy_and_motion": "La 93%"}, {"frequency_cm-1": 108, "symmetry": "B3g", "area_percent_of_strongest": 9, "kinetic_energy_and_motion": "La 89%"}, {"frequency_cm-1": 111, "symmetry": "B2g", "area_percent_of_strongest": 8, "kinetic_energy_and_motion": "La 92%"}, {"frequency_cm-1": 121, "symmetry": "Ag", "area_percent_of_strongest": 26, "kinetic_energy_and_motion": "S 81%, La 19%"}, {"frequency_cm-1": 121, "symmetry": "B1g", "area_percent_of_strongest": 11, "kinetic_energy_and_motion": "La 88%"}, {"frequency_cm-1": 141, "symmetry": "B1g", "area_percent_of_strongest": 2, "kinetic_energy_and_motion": "La 92%"}, {"frequency_cm-1": 160, "symmetry": "B1g", "area_percent_of_strongest": 11, "kinetic_energy_and_motion": "S 83%, La 16%"}, {"frequency_cm-1": 161, "symmetry": "Ag", "area_percent_of_strongest": "<1", "kinetic_energy_and_motion": "La 95%"}, {"frequency_cm-1": 198, "symmetry": "B1g", "area_percent_of_strongest": "<1", "kinetic_energy_and_motion": "La 86%"}, {"frequency_cm-1": 198, "symmetry": "B2g", "area_percent_of_strongest": 26, "kinetic_energy_and_motion": "S 63%, N 19%, La 18%"}, {"frequency_cm-1": 201, "symmetry": "Ag", "area_percent_of_strongest": 100, "kinetic_energy_and_motion": "La 96%"}, {"frequency_cm-1": 216, "symmetry": "B3g", "area_percent_of_strongest": 2, "kinetic_energy_and_motion": "S 88%"}, {"frequency_cm-1": 233, "symmetry": "Ag", "area_percent_of_strongest": 47, "kinetic_energy_and_motion": "S 89%"}, {"frequency_cm-1": 250, "symmetry": "B3g", "area_percent_of_strongest": 69, "kinetic_energy_and_motion": "N 98%; stretches La–N"}, {"frequency_cm-1": 258, "symmetry": "B2g", "area_percent_of_strongest": 25, "kinetic_energy_and_motion": "N 79%, S 20%; stretches La–N"}, {"frequency_cm-1": 295, "symmetry": "B1g", "area_percent_of_strongest": 8, "kinetic_energy_and_motion": "S 84%"}, {"frequency_cm-1": 379, "symmetry": "Ag", "area_percent_of_strongest": 39, "kinetic_energy_and_motion": "N 97%; stretches La–N"}, {"frequency_cm-1": 380, "symmetry": "B1g", "area_percent_of_strongest": 7, "kinetic_energy_and_motion": "N 96%; stretches La–N"}, {"frequency_cm-1": 500, "symmetry": "Ag", "area_percent_of_strongest": 53, "kinetic_energy_and_motion": "N 96%; stretches La–N"}, {"frequency_cm-1": 514, "symmetry": "B1g", "area_percent_of_strongest": 4, "kinetic_energy_and_motion": "N 97%; stretches La–N"}], "optical_modes_by_where_symmetry_allows_them": {"Raman": "8Ag + 8B1g + 4B2g + 4B3g", "infrared": "4B1u + 9B2u + 9B3u", "neither Raman nor infrared": "5Au"}, "mean_electronic_permittivity": 6.32}, "ground_state": {"method": "r²SCAN", "program": "dft", "energy_above_hull_meV_per_atom": 0, "magnetic_order": "none"}, "notes_on_the_results": {"notes": ["The line at 250 cm⁻¹ is 69% as strong as the strongest, so the calculation's error could make them change places.", "In the vibration at 201 cm⁻¹, with the largest move of an atom taken as 0.1 Å, the first-order changes of length include +0.03 to +0.07 Å for La–N (2.35 to 2.44 Å long, and changing most at 2.35) and −0.05 to +0.01 Å for La–S (2.96 to 3.06 Å long, and changing most at 3.06).", "For the three strongest lines, the sites with at least 15% of the kinetic energy are: La1 (80%) and La2 (16%) in the Ag line at 201 cm⁻¹; N (98%) in the B3g line at 250 cm⁻¹; N (96%) in the Ag line at 500 cm⁻¹. An element's sites are numbered in the structure's order.", "With a least direct gap of only 1.98 eV in r²SCAN, the Raman strengths are rough, and in our test a gap of 1.2 eV gave ZnO the wrong strongest line. They grow fast as a gap narrows, so any error in the gap shows in them, and a laser of 2.33 eV that is near the real gap, or above it, gives other strengths, by resonance.", "A separate calculation of its harmonic spectrum, by frozen waves, found no imaginary mode at its own wavevectors."]}, "run_times": {"this_property": ["r²SCAN DFPT Γ-point phonons, permittivity and Born charges with their ground state (18 atoms, 32 k-points, further k-points of its own for the field's response): 89 s on 16 vCPUs (AMD EPYC).", "r²SCAN DFPT Raman tensors and χ⁽²⁾ with their ground state (18 atoms, 48 k-points, further k-points of its own for the field's response): 2.6 min on 16 vCPUs (AMD EPYC).", "Together these used 66 vCPU-minutes."]}}